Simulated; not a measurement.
{"material": "amorphous Ta₅₅Al₁₈Nb₁₆Hf₁₁ oxide", "nominal_atomic_percent": {"Al": 5.51, "Hf": 3.37, "Nb": 4.9, "O": 69.37, "Ta": 16.85}, "how_its_cells_were_made": "The learned potential PET-MAD-S 1.6 cooled 6 melts of about 101 atoms (starting temperature 3800 to 4200 K) at 83 to 93 K/ps, with its pressure corrected to DFT's, to 45% of their starting temperature, and then to 300 K in a few ps. VASP, in r²SCAN+rVV10 without spin, then relaxed each glass's atoms and volume at 0 K. Springs kept the hot anions from pairing. So fast a quench leaves more disorder than a real glass has, and the composition may really crystallise or unmix.", "cell": "Number 5 of 6. One cell's values scatter about the glass's.", "atoms_in_the_cell": {"Al": 6, "Hf": 4, "Nb": 5, "O": 72, "Ta": 17}, "structure": {"method": "A learned potential's quench, last relaxed in r²SCAN+rVV10 by our DFT code.", "cubic_cell_side_angstrom": 11.243, "positions_angstrom": {"Al": [[7.35, 2.55, 2.33], [10.23, 5.95, 2.28], [4.74, 1.65, 1.41], [5.15, 8.45, 2.65], [8.45, 1.01, 7.59], [2.72, 11.03, 7.72]], "Hf": [[7.7, 5.5, 8.15], [3.83, 5.92, 0.76], [3.91, 9.79, 10.81], [9.84, 8.91, 9.95]], "Nb": [[6.61, 4.23, 5.4], [6.75, 5.69, 2.03], [4.94, 9.26, 5.88], [0.59, 6.31, 4.65], [0.21, 9.15, 6.58]], "O": [[2.05, 5.29, 4.45], [6.46, 5.45, 3.99], [9.77, 4.88, 8.51], [11.2, 10.9, 5.74], [6.84, 8.9, 2.69], [0.85, 4.84, 9.98], [1.89, 9.58, 0.04], [2.02, 2.58, 4.34], [5.0, 11.14, 4.49], [7.19, 7.16, 0.73], [10.76, 2.45, 5.63], [3.49, 5.6, 9.98], [1.5, 9.8, 7.63], [3.37, 0.95, 2.42], [8.93, 10.83, 6.68], [7.95, 1.03, 9.29], [2.19, 7.11, 1.11], [10.41, 8.49, 0.82], [2.84, 4.59, 1.95], [10.79, 0.74, 3.57], [10.92, 0.13, 0.48], [9.7, 8.91, 5.35], [0.86, 4.04, 7.41], [10.2, 5.46, 0.64], [8.73, 6.79, 2.62], [9.97, 2.05, 8.1], [8.22, 9.26, 0.03], [9.99, 2.4, 11.12], [3.32, 8.6, 9.12], [8.36, 4.13, 6.53], [8.16, 6.99, 6.81], [0.07, 7.45, 9.93], [7.97, 9.05, 8.77], [8.67, 1.46, 2.03], [7.54, 2.84, 4.24], [3.73, 2.77, 0.37], [4.25, 9.61, 1.7], [10.25, 8.47, 7.83], [0.13, 7.19, 2.98], [0.69, 2.66, 1.84], [7.85, 0.23, 4.33], [5.2, 1.94, 9.29], [5.85, 9.72, 10.13], [3.17, 3.14, 8.72], [7.3, 4.01, 9.49], [10.41, 10.71, 9.33], [8.72, 6.86, 9.79], [6.5, 2.2, 0.62], [6.79, 9.33, 5.95], [5.6, 4.86, 0.86], [11.08, 4.74, 3.25], [4.37, 0.46, 0.12], [4.81, 7.59, 10.86], [7.86, 4.23, 1.99], [6.08, 5.06, 6.99], [2.28, 11.13, 4.76], [4.22, 8.78, 4.15], [1.9, 1.21, 7.03], [1.16, 7.84, 5.64], [4.17, 10.54, 6.92], [1.71, 9.6, 2.77], [4.67, 7.79, 6.93], [10.61, 5.44, 5.76], [6.2, 6.87, 8.91], [5.24, 2.95, 5.32], [1.3, 1.71, 9.95], [5.8, 1.8, 2.86], [4.93, 6.79, 2.27], [9.42, 9.75, 2.95], [2.84, 6.12, 7.65], [3.2, 11.21, 9.37], [7.06, 1.46, 6.58]], "Ta": [[4.16, 7.07, 8.75], [2.16, 4.66, 8.64], [3.37, 1.78, 10.1], [1.56, 3.85, 3.01], [10.28, 3.81, 6.84], [3.34, 10.63, 3.29], [8.47, 8.55, 1.84], [10.76, 1.27, 9.84], [10.44, 5.84, 10.11], [6.76, 8.14, 10.3], [9.54, 10.79, 4.54], [1.09, 8.57, 1.33], [6.28, 1.33, 4.83], [10.46, 1.44, 1.65], [6.81, 2.31, 10.03], [8.37, 8.81, 6.91], [1.1, 1.28, 5.38]]}}, "density": {"method": "The volume that VASP's r²SCAN+rVV10 gave after the learned potential's quench.", "known_error": "It was 4% from the measured density (root mean square) in 45 oxide glasses and dense films.", "g_per_cm3": 6.51}, "thermal_conductivity": {"method": "Calculated by the harmonic theory of Allen and Feldman, in r²SCAN+rVV10 without spin, by our plane-wave PAW DFT code. That relaxed the cell's atoms again at its volume, to 0.003 eV/Å, and found its force constants by perturbation theory, at 500 eV and Γ. They were interpolated to 4×4×4 wavevectors, with the long-ranged forces of the Born charges. A mode's diffusivity sums its couplings to the others by the heat flux, and we gave that sum's delta function a Gaussian's standard deviation of 1.1 meV, which is four spacings of the lower half of the modes. The modes have Bose–Einstein statistics, and the structure is frozen at every temperature. Anharmonicity, the long free paths of sound waves, any electrons' heat and a film's interfaces are left out.", "known_error": "It usually reads low, and it failed its check on films. For about 55 bulk oxide glasses at room temperature, it gave a median 0.8 of the measured value, and 0.65 to 1.1 for eight in ten. About a quarter of those were measured as diffusivities, which we multiplied by our own heat capacities. For 19 oxide and nitride films the median was 0.8 too, but that range was 0.5 to 1.6, and it predicted the changes between one laboratory's films no better than assuming none. In–Zn and In–Ga–Zn oxides read 0.45 to 0.75, and no oxide of Hf or Zr could be checked. Other temperatures are nearly unchecked, and the cold values can be much lower still, as Si₃N₄'s was at 100 K.", "at_300_k_w_per_m_k": 0.662, "along_x_y_and_z_at_300_k_w_per_m_k": [0.646, 0.638, 0.702], "by_temperature_w_per_m_k": {"100 K": 0.339, "150 K": 0.458, "200 K": 0.546, "250 K": 0.612, "300 K": 0.662, "400 K": 0.729, "500 K": 0.769, "600 K": 0.794}}, "dielectric_response": {"method": "Perturbation theory in r²SCAN+rVV10 by our DFT code, on a shifted 2×2×2 mesh, with the ions' part from the harmonic modes at Γ. One soft mode can dominate that part in a cell.", "known_error": "These weren't themselves checked against measurements. In 356 oxide cells both constants were a median 2% above those of a method in VASP, whose static constant erred by about 25% against measured oxides. That one was 1.6 to 1.8 times too high for five of nine films with much La or Zr, and only 0.4 to 0.6 of the four highest measured constants, those of Nb₂O₅, SrTa₂O₆, LaLuO₃ and a bismuth borate.", "electronic_dielectric_constant": 3.93, "static_dielectric_constant": 14.8, "mean_born_charges_e": {"Al": 3.2, "Hf": 5.38, "Nb": 5.24, "O": -2.28, "Ta": 5.73}}, "run_times": ["r²SCAN+rVV10 relaxation, perturbation theory with a field and Allen–Feldman sums in our DFT code (104 atoms): 704 s on 16 vCPUs (AMD EPYC)."]}